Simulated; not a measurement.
{"series": "Guests put into the same voids of amorphous WSi₂, in which only the guest changes", "guest": "Ga", "host": "amorphous WSi₂", "what": "One extra Ga atom, put in turn into each cell's roomiest void and the roomiest that lies 4.5 Å or more from that, and the lowest way that was found out of the place in which it comes to rest. That can be the site of a host atom, which it has pushed away. These are single hops, often uphill or with neighbours moving too, and not a path across the film.", "method": "Plane-wave PAW DFT in our DFT code, in neutral cells at the host's own lattice, with a Gaussian smearing of 0.1 eV and no vibrational terms. r²SCAN relaxed the atoms to about 0.025 eV/Å, and ran climbing-image elastic bands to 0.06, at the one k-point (¼, ¼, ¼) and without the program's default test that a top has only one unstable direction. Its energies are single points with a search for lower electronic states, on a shifted 2×2×2 mesh, with a smooth cutoff centred on 510 eV, and are extrapolated to no smearing. PBEsol and RPBE have the same structures, scaled to the host's volume in that functional, with no relaxation or search of their own, so a very low barrier can come out negative. They start from r²SCAN's state, or for a foreign guest from V to Ni afresh, with a moment on it.", "search": "The learned potential PET-MAD-S 1.6 let the guest fall, up to six times, to any lower state that it found within 2 Å or behind a barrier under 0.3 eV. It then pulled it in up to 16 directions until it rested in a well 2 Å or more away, and relaxed up to six of those paths. r²SCAN ran up to four of the lowest. From r²SCAN's start, another learned potential then made bands to up to 32 points around the guest, and r²SCAN ran up to three of the lowest. Where r²SCAN met a lower start, both searches proposed again from there, for up to six rounds in all. r²SCAN's lowest band from the last start that moves the guest 1.8 Å or more is given, with any that ends in a well preferred.", "definitions": "The solution energy is the cell's with the guest, less the host's and that of an atom of the guest's element. Where the host relaxed to a lower state once the guest was taken out, that state is the reference (host_settled_by_eV). The barrier is the path's top over its start, and the top over the element is the sum of those two. Any settling of the glass along the path counts in its top and end. An element's reference is its crystal, relaxed in each functional: orthorhombic (α) Ga. A rate is (kT/h) exp(−barrier/kT), with that prefactor assumed, for a guest that is already at the start. It ignores the hop back, and so is no rate of diffusion. Neighbours lie within 0.45 Å of the sum of the two covalent radii. Charges and volumes are Bader's, and are null where the program warned of unstable basins at or beside the guest, and for Be, whose charges proved erratic. Moments are Hirshfeld's, and in a host that is otherwise no magnet a small one on the cell alone may be an artefact. atoms_near lists those within 3.6 Å of the guest, by their x, y and z from it in Å. band is at the one k-point, and gives each image's distance of the guest from its start in Å, and its energy in eV. Of the other bands, an unfinished one was usually stopped as too high, so its top is no saddle, and one to no well ends under 0.05 eV below its top. band's_warnings are the program's own codes. estimated_change_at_a_relaxed_volume_eV comes from the pressures and the bulk modulus, and isn't included in any value.", "lab_check": "This missed its check. It rests on three loose measurements of Cu's activation energy, with a mark of 25% on average. The last probably includes the energy of solution, and our mean top over the element is 58% under it. We found no value that we could use for amorphous Ta–N, Ta–Si–N, Ti–Si–N, W–N or a carbide. In 32 scored cases in metallic glasses the same barrier was on average 53% off, and too low in all. So these single hops' barriers and rates shouldn't be taken for those of long-range diffusion. No solution energy was checked.", "known_errors": "Sites differ, so in nitrides and carbides a case's mean solution energy has a standard error of about 0.24 eV (34% of its typical size), and its mean barrier one of 0.23 eV (18%). In other hosts those are 0.16 eV (26%) and 0.18 eV (16%). A missed path leaves a barrier too high, and a missed site leaves a solution energy too high and usually its barrier too low. A settling of the glass that no run exposed counts as binding, and leaves a solution energy too low. The later rounds of the search lowered the first round's top by over 0.1 eV in 161 of 791 voids. In 5% of hops the motion across the top is chiefly the host's, so the barrier of the guest's own step may differ. In 15 cases, a search twice as hard from another seed moved 90 solution energies by a mean of 0.24 eV (31% of their mean size): 22 down and 14 up by over 0.1 eV, and at worst by 2.0. It moved 88 barriers by a mean of 0.29 eV (22% of their mean size): 22 down and 24 up by over 0.1 eV, and at worst by 2.5. It moved those 15 cases' mean barriers by a mean of 0.16 eV (12% of their mean size). Going from the one k-point to the mesh moved 1309 barriers of voids and vacancies by a mean of 0.05 eV (5% of their mean size), and a 3×3×3 mesh then moved 16 voids' barriers by a mean of 0.02 eV (1% of their mean size). VASP's r²SCAN, on the same structures, differed from 23 barriers by a mean of 0.005 eV (0.5% of their mean size). The test of a top's order left 13 voids' barriers unchanged, 12 of them in metallic glasses. Three more, in trial cells of nitrides, gave no comparison, as the repeat found a lower start. No larger cell was tried.", "the_host": {"cells": "3 periodic cells with no surface, chosen from four or five for a low energy and no strong Bragg peak, though so small a cell can be partly ordered or demixed. Learned potentials quenched them from the melt (NEP89, under 1 GPa, at about 2 and 10 K/ps). The learned PET-MAD-S 1.6 annealed each briefly and kept whichever of 580 or more local disturbances, swaps of unlike atoms among them, lowered it, and r²SCAN relaxed it to about zero stress. Such a glass can still settle further, and a deposited film can be more porous, less pure or crystalline.", "atoms_in_a_cell": {"Si": 72, "W": 36}, "in_r²SCAN_without_spin": {"density_g_cm3": 9.02, "one_cell's_rough_bulk_modulus_GPa": 180, "states_at_the_Fermi_level_per_eV_and_atom": 0.32, "mean_Bader_charges_e": {"Si": -0.1, "W": 0.2}}}, "over_the_voids": {"solution_energy_eV": {"count": 6, "mean": {"r²SCAN": 0.59, "PBEsol": 0.44, "RPBE": 0.58}, "r²SCAN's_range": [0.13, 1.12], "r²SCAN's_standard_error": 0.14, "methods'_agreement_beyond_0.05_eV": {"on_each_member's_sign": {"agree": 4, "disagree": 0, "too_close_to_tell": 2}, "on_each_pair's_order": {"agree": 14, "disagree": 0, "too_close_to_tell": 1}}}, "barrier_eV": {"count": 6, "mean": {"r²SCAN": 0.83, "PBEsol": 0.64, "RPBE": 0.65}, "r²SCAN's_range": [0.3, 1.68], "r²SCAN's_standard_error": 0.19, "methods'_agreement_beyond_0.05_eV": {"on_each_member's_sign": {"agree": 5, "disagree": 0, "too_close_to_tell": 1}, "on_each_pair's_order": {"agree": 14, "disagree": 0, "too_close_to_tell": 1}}}, "top_over_the_element_eV": {"count": 6, "mean": {"r²SCAN": 1.42, "PBEsol": 1.08, "RPBE": 1.23}, "r²SCAN's_range": [0.69, 2.12], "r²SCAN's_standard_error": 0.2, "methods'_agreement_beyond_0.05_eV": {"on_each_member's_sign": {"agree": 6, "disagree": 0}, "on_each_pair's_order": {"agree": 13, "disagree": 2}}}}, "voids": [{"cell": 1, "solution_energy_eV": {"r²SCAN": 1.12, "PBEsol": 1.21, "RPBE": 1.27}, "barrier_eV": {"r²SCAN": 0.3, "PBEsol": 0.02, "RPBE": 0.14}, "top_over_the_element_eV": {"r²SCAN": 1.42, "PBEsol": 1.23, "RPBE": 1.41}, "end_over_start_eV": {"r²SCAN": -0.17, "PBEsol": -0.33, "RPBE": -0.21}, "log10_of_the_hop's_rate_per_s": {"100 °C": {"r²SCAN": 8.8, "PBEsol": 12.7, "RPBE": 10.9, "spread": 3.9}, "400 °C": {"r²SCAN": 10.9, "PBEsol": 13.0, "RPBE": 12.1, "spread": 2.1}}, "host_settled_by_eV": {"r²SCAN": 0.25}, "in_r²SCAN": {"start's_distance_from_the_void_Å": 1.6, "at_the_start": {"neighbours": {"Si": {"count": 3, "shortest_Å": 2.46, "mean_Å": 2.5}, "W": {"count": 2, "shortest_Å": 2.58, "mean_Å": 2.6}}, "charge_e": 0.22, "volume_Å³": 14.4, "moment_μB": 0.0, "atoms_near": "Si 2.35 -0.74 -0.08; Si -2.13 -0.37 -1.28; Si 0.50 2.28 0.94; W 0.62 -2.28 1.05; W -1.95 1.73 0.31; Si 0.06 -0.56 2.75; Si -0.03 0.50 -3.00; Si -1.87 -2.11 1.54; Si 1.62 -2.08 -1.97; Si -2.29 0.31 2.42; W 2.95 1.61 0.11; Si 1.98 1.19 2.62; Si -0.62 3.24 -1.24"}, "host_atoms_displaced_over_1_Å_at_the_start": {"Si": 3}, "rise_in_the_cell's_pressure_on_insertion_GPa": 2.24, "estimated_change_at_a_relaxed_volume_eV": {"solution_energy": -0.15, "barrier": 0.09}, "at_the_top": {"neighbours": {"Si": {"count": 5, "shortest_Å": 2.37, "mean_Å": 2.49}, "W": {"count": 2, "shortest_Å": 2.67, "mean_Å": 2.73}}, "charge_e": 0.27, "volume_Å³": 13.2, "moment_μB": 0.0, "atoms_near": "Si -1.87 -1.44 0.22; Si -0.02 1.69 1.71; Si 1.84 -1.47 0.55; Si -1.41 -0.03 -2.13; W 2.40 0.92 0.72; Si 1.19 2.22 -1.02; W -2.39 1.05 0.98; Si -1.15 2.66 -0.54; Si 1.04 -2.71 -1.37; W -0.03 -2.91 1.58; Si 1.69 0.22 -2.98; Si -0.47 -1.20 3.31"}, "moving_most_across_the_top": "the guest", "at_the_end": {"neighbours": {"Si": {"count": 5, "shortest_Å": 2.36, "mean_Å": 2.51}, "W": {"count": 4, "shortest_Å": 2.74, "mean_Å": 2.87}}, "charge_e": 0.29, "volume_Å³": 12.7, "moment_μB": 0.0}, "jump_Å": 2.28, "neighbours_left_behind": 4, "other_atoms_that_moved_over_1_Å": ["Si 1.4", "Si 1.4"], "band": [[0.0, 0.0], [0.3, 0.11], [0.5, 0.17], [0.6, 0.19], [1.1, 0.34], [1.6, 0.29], [2.1, 0.03], [2.3, -0.18]], "other_bands'_tops_eV": ["0.34", "0.34", "0.35", "0.60"], "moved_with_spin": false, "rise_in_the_cell's_pressure_from_start_to_top_GPa": -0.88}}, {"cell": 1, "doubts": ["Some of these results are doubtful; see the notes after them."], "solution_energy_eV": {"r²SCAN": 0.44, "PBEsol": 0.17, "RPBE": 0.39}, "barrier_eV": {"r²SCAN": 1.68, "PBEsol": 1.12, "RPBE": 1.23}, "top_over_the_element_eV": {"r²SCAN": 2.12, "PBEsol": 1.29, "RPBE": 1.62}, "end_over_start_eV": {"r²SCAN": 1.3, "PBEsol": 1.12, "RPBE": 1.16}, "log10_of_the_hop's_rate_per_s": {"100 °C": {"r²SCAN": -9.8, "PBEsol": -2.2, "RPBE": -3.7, "spread": 7.6}, "400 °C": {"r²SCAN": 0.6, "PBEsol": 4.8, "RPBE": 3.9, "spread": 4.2}}, "host_settled_by_eV": {"r²SCAN": 0.27}, "in_r²SCAN": {"start's_distance_from_the_void_Å": 1.9, "at_the_start": {"neighbours": {"Si": {"count": 5, "shortest_Å": 2.42, "mean_Å": 2.46}, "W": {"count": 3, "shortest_Å": 2.85, "mean_Å": 2.89}}, "charge_e": 0.13, "volume_Å³": 13.4, "moment_μB": 0.0, "atoms_near": "Si -1.67 1.49 0.91; Si 0.11 1.60 -1.83; Si -0.62 -2.36 0.27; Si 1.93 -0.51 1.49; Si -0.03 -1.03 -2.29; W 1.70 -2.17 -0.69; Si 2.74 0.06 -0.88; W -2.82 -0.61 0.23; Si -1.49 -0.67 2.44; W 0.38 1.19 2.66; Si 0.39 3.14 0.90"}, "host_atoms_displaced_over_1_Å_at_the_start": {"Si": 1}, "rise_in_the_cell's_pressure_on_insertion_GPa": 1.25, "estimated_change_at_a_relaxed_volume_eV": {"solution_energy": -0.08, "barrier": 0.06}, "at_the_top": {"neighbours": {"Si": {"count": 5, "shortest_Å": 2.38, "mean_Å": 2.59}, "W": {"count": 4, "shortest_Å": 2.74, "mean_Å": 2.9}}, "charge_e": 0.23, "volume_Å³": 13.0, "moment_μB": 0.0, "atoms_near": "Si 0.35 -1.44 1.86; Si -1.35 0.94 -1.74; Si 1.85 1.94 0.00; Si 2.25 -0.78 -1.33; W 0.56 -2.65 -0.40; Si -1.46 -1.55 -1.75; Si -2.61 0.76 0.77; W -0.89 0.63 2.71; W 1.29 1.22 -2.36; Si -0.90 2.62 1.08; W 2.73 -0.42 1.12; Si 1.46 1.59 2.33; Si -1.85 -2.83 0.47; Si 0.70 -1.30 -3.09"}, "moving_most_across_the_top": "Si, 5.3 Å from the guest", "at_the_end": {"neighbours": {"Si": {"count": 4, "shortest_Å": 2.51, "mean_Å": 2.57}, "W": {"count": 3, "shortest_Å": 2.56, "mean_Å": 2.65}}, "charge_e": 0.15, "volume_Å³": 13.6, "moment_μB": 0.0}, "jump_Å": 2.26, "neighbours_left_behind": 4, "other_atoms_that_moved_over_1_Å": ["Si 2.0", "Si 1.5", "Si 1.1"], "band": [[0.0, 0.0], [0.0, 0.16], [0.4, 0.85], [1.2, 1.43], [1.4, 1.39], [1.5], [1.5, 1.35], [1.6, 1.37], [1.8, 1.29], [2.1, 1.25], [2.3, 1.18]], "other_bands'_tops_eV": ["1.77", "1.77", "1.78", "1.83", "1.83", "2.18 (unfinished)"], "moved_with_spin": false, "rise_in_the_cell's_pressure_from_start_to_top_GPa": -0.71}, "notes_on_the_results": {"doubts": ["The motion across the top is chiefly that of other atoms, so the barrier of the hopping atom's own step may differ."]}}, {"cell": 2, "solution_energy_eV": {"r²SCAN": 0.41, "PBEsol": 0.02, "RPBE": 0.32}, "barrier_eV": {"r²SCAN": 0.78, "PBEsol": 0.91, "RPBE": 0.83}, "top_over_the_element_eV": {"r²SCAN": 1.19, "PBEsol": 0.93, "RPBE": 1.16}, "end_over_start_eV": {"r²SCAN": 0.55, "PBEsol": 0.81, "RPBE": 0.72}, "log10_of_the_hop's_rate_per_s": {"100 °C": {"r²SCAN": 2.4, "PBEsol": 0.7, "RPBE": 1.6, "spread": 1.7}, "400 °C": {"r²SCAN": 7.3, "PBEsol": 6.4, "RPBE": 6.9, "spread": 0.9}}, "host_settled_by_eV": {"r²SCAN": 0.25}, "in_r²SCAN": {"start's_distance_from_the_void_Å": 0.6, "at_the_start": {"neighbours": {"Si": {"count": 3, "shortest_Å": 2.53, "mean_Å": 2.59}, "W": {"count": 3, "shortest_Å": 2.64, "mean_Å": 2.75}}, "charge_e": 0.27, "volume_Å³": 14.0, "moment_μB": 0.0, "atoms_near": "Si -1.34 1.67 1.34; Si 1.64 1.45 -1.39; W -0.80 0.16 -2.51; Si -1.88 -1.68 0.85; W -0.58 -0.32 2.67; Si 1.54 1.05 2.06; Si 1.28 -1.14 -2.22; W -0.51 2.75 -0.68; Si -2.55 1.26 -0.81; Si -1.94 -1.84 -1.50; Si 0.30 -2.54 1.83; Si 2.93 -1.88 0.42; Si 1.40 -3.17 -0.91; W 3.52 0.60 0.47"}, "host_atoms_displaced_over_1_Å_at_the_start": {}, "rise_in_the_cell's_pressure_on_insertion_GPa": 0.7, "estimated_change_at_a_relaxed_volume_eV": {"solution_energy": -0.05, "barrier": -0.02}, "at_the_top": {"neighbours": {"Si": {"count": 4, "shortest_Å": 2.45, "mean_Å": 2.52}, "W": {"count": 3, "shortest_Å": 2.59, "mean_Å": 2.81}}, "charge_e": 0.2, "volume_Å³": 14.5, "moment_μB": 0.0, "atoms_near": "Si -2.43 0.27 0.03; Si 0.76 -1.50 -1.81; Si 2.48 -0.26 -0.35; W 1.68 0.24 1.95; Si -1.59 -1.71 1.26; W -1.15 1.37 2.06; Si 0.60 0.59 -2.93; W -0.08 -3.10 0.04; Si 0.82 2.79 1.19; Si -1.61 -2.32 -1.74; Si 2.02 -2.39 1.21; Si -2.54 -0.12 -2.28"}, "moving_most_across_the_top": "the guest", "at_the_end": {"neighbours": {"Si": {"count": 4, "shortest_Å": 2.43, "mean_Å": 2.55}, "W": {"count": 4, "shortest_Å": 2.5, "mean_Å": 2.74}}, "charge_e": 0.18, "volume_Å³": 14.0, "moment_μB": 0.0}, "jump_Å": 2.5, "neighbours_left_behind": 4, "other_atoms_that_moved_over_1_Å": ["Si 1.9", "Si 1.3"], "band": [[0.0, 0.0], [0.4, 0.06], [0.7, 0.15], [1.1, 0.16], [1.2, 0.1], [1.3, 0.13], [1.4, 0.38], [1.6, 0.66], [1.9, 0.78], [2.2, 0.7], [2.5, 0.62]], "other_bands'_tops_eV": ["0.78", "1.41", "1.00 (unfinished)", "1.42 (unfinished)", "1.87 (unfinished)", "2.06 (unfinished)"], "moved_with_spin": false, "rise_in_the_cell's_pressure_from_start_to_top_GPa": 0.23}}, {"cell": 2, "took_the_site_of_a_host_atom": "Si", "solution_energy_eV": {"r²SCAN": 0.81, "PBEsol": 0.67, "RPBE": 0.78}, "barrier_eV": {"r²SCAN": 0.98, "PBEsol": 0.86, "RPBE": 0.87}, "top_over_the_element_eV": {"r²SCAN": 1.79, "PBEsol": 1.53, "RPBE": 1.66}, "end_over_start_eV": {"r²SCAN": 0.6, "PBEsol": 0.39, "RPBE": 0.48}, "log10_of_the_hop's_rate_per_s": {"100 °C": {"r²SCAN": -0.4, "PBEsol": 1.3, "RPBE": 1.1, "spread": 1.7}, "400 °C": {"r²SCAN": 5.8, "PBEsol": 6.7, "RPBE": 6.6, "spread": 0.9}}, "in_r²SCAN": {"start's_distance_from_the_void_Å": 2.0, "at_the_start": {"neighbours": {"Si": {"count": 3, "shortest_Å": 2.71, "mean_Å": 2.74}, "W": {"count": 4, "shortest_Å": 2.69, "mean_Å": 2.73}}, "charge_e": 0.22, "volume_Å³": 13.9, "moment_μB": 0.0, "atoms_near": "W -1.41 -2.15 0.78; Si 1.31 -0.46 2.33; W 0.22 -1.85 -1.98; W 1.34 1.92 -1.40; Si 2.35 1.22 0.77; Si -0.68 0.64 -2.61; W -1.72 2.07 -0.67; Si -2.79 -0.15 0.46; Si 2.19 -0.39 -1.83; Si -1.15 -0.35 2.66; Si -1.35 2.12 1.81; Si 0.75 -3.20 0.10; Si 0.35 3.32 0.29; W -2.71 -0.78 -1.90"}, "host_atoms_displaced_over_1_Å_at_the_start": {"Si": 2}, "rise_in_the_cell's_pressure_on_insertion_GPa": 1.57, "estimated_change_at_a_relaxed_volume_eV": {"solution_energy": -0.08, "barrier": -0.01}, "at_the_top": {"neighbours": {"Si": {"count": 5, "shortest_Å": 2.43, "mean_Å": 2.5}, "W": {"count": 3, "shortest_Å": 2.63, "mean_Å": 2.87}}, "charge_e": 0.06, "volume_Å³": 13.9, "moment_μB": 0.0, "atoms_near": "Si 0.17 0.23 2.41; Si -2.26 0.81 -0.50; Si 1.28 2.08 0.50; Si 1.21 0.32 -2.22; Si -0.40 -2.56 -0.18; W -0.87 -1.03 -2.26; Si 1.44 -1.69 1.71; W -2.48 -1.35 0.45; W 0.21 2.60 -1.69; Si -2.31 0.47 2.26; Si 3.04 0.62 1.31; Si 1.37 -2.32 -2.04; Si -1.19 -2.26 2.48"}, "moving_most_across_the_top": "Si, 5.2 Å from the guest", "at_the_end": {"neighbours": {"Si": {"count": 6, "shortest_Å": 2.49, "mean_Å": 2.6}, "W": {"count": 3, "shortest_Å": 2.63, "mean_Å": 2.82}}, "charge_e": 0.18, "volume_Å³": 13.1, "moment_μB": 0.0}, "jump_Å": 2.21, "neighbours_left_behind": 4, "other_atoms_that_moved_over_1_Å": ["Si 2.5", "Si 1.8"], "band": [[0.0, 0.0], [0.4, 0.29], [0.7, 0.75], [1.2, 0.96], [1.4, 0.97], [1.5, 0.86], [1.6, 0.72], [1.7, 0.68], [1.8, 0.74], [2.0, 0.76], [2.2, 0.72]], "band's_warnings": ["neb_end_point"], "other_bands'_tops_eV": ["1.22 (unfinished)", "2.19 (unfinished)", "3.24 (unfinished)", "3.95 (unfinished)"], "moved_with_spin": false, "rise_in_the_cell's_pressure_from_start_to_top_GPa": 0.08}}, {"cell": 3, "took_the_site_of_a_host_atom": "W", "solution_energy_eV": {"r²SCAN": 0.64, "PBEsol": 0.61, "RPBE": 0.5}, "barrier_eV": {"r²SCAN": 0.65, "PBEsol": 0.52, "RPBE": 0.46}, "top_over_the_element_eV": {"r²SCAN": 1.29, "PBEsol": 1.13, "RPBE": 0.96}, "end_over_start_eV": {"r²SCAN": 0.24, "PBEsol": 0.2, "RPBE": 0.16}, "log10_of_the_hop's_rate_per_s": {"100 °C": {"r²SCAN": 4.1, "PBEsol": 5.9, "RPBE": 6.7, "spread": 2.6}, "400 °C": {"r²SCAN": 8.3, "PBEsol": 9.3, "RPBE": 9.7, "spread": 1.4}}, "in_r²SCAN": {"start's_distance_from_the_void_Å": 2.4, "at_the_start": {"neighbours": {"Si": {"count": 6, "shortest_Å": 2.4, "mean_Å": 2.63}, "W": {"count": 2, "shortest_Å": 2.48, "mean_Å": 2.53}}, "charge_e": 0.2, "volume_Å³": 14.0, "moment_μB": 0.0, "atoms_near": "Si -2.14 0.63 -0.89; W 0.01 -0.96 2.29; W 0.28 1.25 -2.24; Si 2.26 1.03 -0.74; Si -1.95 0.36 1.73; Si 1.71 -1.10 -1.78; Si 2.05 0.38 1.72; Si 1.17 -2.50 0.26; Si 0.03 1.49 2.86; Si -0.38 -1.14 -3.02; Si -1.33 2.87 -0.98; Si -1.47 -3.11 -0.64"}, "host_atoms_displaced_over_1_Å_at_the_start": {"Si": 1, "W": 3}, "rise_in_the_cell's_pressure_on_insertion_GPa": 3.2, "estimated_change_at_a_relaxed_volume_eV": {"solution_energy": -0.29, "barrier": -0.01}, "at_the_top": {"neighbours": {"Si": {"count": 5, "shortest_Å": 2.45, "mean_Å": 2.59}, "W": {"count": 2, "shortest_Å": 2.48, "mean_Å": 2.55}}, "charge_e": 0.18, "volume_Å³": 14.4, "moment_μB": 0.0, "atoms_near": "Si -2.12 0.89 -0.84; W -0.06 -0.72 2.37; Si 1.60 -1.11 -1.56; W 0.20 1.44 -2.18; Si 2.25 1.16 -0.76; Si -1.87 0.80 1.72; Si 2.03 0.52 1.68; Si -0.42 -0.94 -3.00; Si 0.22 1.66 2.95; Si 0.92 -3.29 0.17; Si -1.26 3.05 -0.90; Si -1.72 -2.88 -0.73; Si -1.62 -2.53 1.66; W 3.44 -0.96 0.13"}, "moving_most_across_the_top": "Si, 3.4 Å from the guest", "at_the_end": {"neighbours": {"Si": {"count": 4, "shortest_Å": 2.44, "mean_Å": 2.63}, "W": {"count": 4, "shortest_Å": 2.52, "mean_Å": 2.77}}, "charge_e": 0.21, "volume_Å³": 14.1, "moment_μB": 0.0}, "jump_Å": 2.18, "neighbours_left_behind": 5, "other_atoms_that_moved_over_1_Å": ["Si 2.1"], "band": [[0.0, 0.0], [0.0, 0.07], [0.2, 0.2], [0.2, 0.56], [0.7, 0.54], [1.5, 0.52], [2.2, 0.21]], "other_bands'_tops_eV": ["0.57", "0.57", "0.57", "0.58"], "moved_with_spin": false, "rise_in_the_cell's_pressure_from_start_to_top_GPa": 0.08}}, {"cell": 3, "solution_energy_eV": {"r²SCAN": 0.13, "PBEsol": -0.05, "RPBE": 0.21}, "barrier_eV": {"r²SCAN": 0.57, "PBEsol": 0.43, "RPBE": 0.36}, "top_over_the_element_eV": {"r²SCAN": 0.69, "PBEsol": 0.38, "RPBE": 0.57}, "end_over_start_eV": {"r²SCAN": 0.24, "PBEsol": 0.08, "RPBE": 0.06}, "log10_of_the_hop's_rate_per_s": {"100 °C": {"r²SCAN": 5.2, "PBEsol": 7.1, "RPBE": 8.0, "spread": 2.8}, "400 °C": {"r²SCAN": 8.9, "PBEsol": 9.9, "RPBE": 10.4, "spread": 1.5}}, "host_settled_by_eV": {"r²SCAN": 0.18}, "in_r²SCAN": {"start's_distance_from_the_void_Å": 0.7, "at_the_start": {"neighbours": {"Si": {"count": 2, "shortest_Å": 2.49, "mean_Å": 2.5}, "W": {"count": 4, "shortest_Å": 2.51, "mean_Å": 2.71}}, "charge_e": 0.14, "volume_Å³": 13.7, "moment_μB": 0.0, "atoms_near": "Si 0.50 0.53 2.38; Si 1.41 0.07 -2.07; W -0.43 1.90 -1.59; W -0.50 -1.82 1.75; W 0.27 -2.32 -1.38; Si -1.08 -0.52 -2.56; Si -2.58 -1.25 0.45; Si -2.72 1.01 -0.67; W 1.18 2.60 1.08; Si -1.34 2.73 0.72; Si 1.87 -2.34 0.96; Si 2.94 1.19 -0.02; Si -2.13 -0.10 2.48"}, "host_atoms_displaced_over_1_Å_at_the_start": {"Si": 3}, "rise_in_the_cell's_pressure_on_insertion_GPa": 1.21, "estimated_change_at_a_relaxed_volume_eV": {"solution_energy": -0.04, "barrier": 0.0}, "at_the_top": {"neighbours": {"Si": {"count": 4, "shortest_Å": 2.47, "mean_Å": 2.56}, "W": {"count": 4, "shortest_Å": 2.67, "mean_Å": 2.92}}, "charge_e": 0.26, "volume_Å³": 13.8, "moment_μB": 0.0, "atoms_near": "Si 1.69 1.80 -0.08; Si 0.04 0.59 -2.40; Si -0.90 1.02 2.17; W -1.69 -1.36 1.56; W -1.00 -1.85 -1.65; Si 0.67 -2.33 1.32; Si -2.87 -0.46 -0.43; Si 1.48 -1.89 -1.94; W 2.62 0.18 -1.63; Si 1.54 1.47 2.29; W -0.16 3.11 0.95; W -1.78 2.25 -1.69; W 0.74 -0.77 3.26"}, "moving_most_across_the_top": "the guest", "at_the_end": {"neighbours": {"Si": {"count": 3, "shortest_Å": 2.46, "mean_Å": 2.58}, "W": {"count": 4, "shortest_Å": 2.74, "mean_Å": 2.82}}, "charge_e": 0.22, "volume_Å³": 14.0, "moment_μB": 0.0}, "jump_Å": 2.3, "neighbours_left_behind": 4, "other_atoms_that_moved_over_1_Å": ["Si 1.4", "Si 1.1"], "band": [[0.0, 0.0], [0.1, 0.08], [0.2, 0.13], [0.4, 0.06], [0.5, 0.08], [0.7, 0.19], [1.1, 0.43], [1.4, 0.52], [1.8, 0.41], [2.0, 0.27], [2.3, 0.2]], "other_bands'_tops_eV": ["0.52", "1.14 (unfinished)", "1.67 (unfinished)", "1.70 (unfinished)", "2.10 (unfinished)", "1.62 (unfinished)"], "moved_with_spin": false, "rise_in_the_cell's_pressure_from_start_to_top_GPa": -0.02}}], "run_times": ["a search for paths on the learned potential PET-MAD-S 1.6 (109 atoms): 2,673 s on 16 vCPUs (AMD EPYC).", "r²SCAN relaxations and elastic bands in our DFT code, for a guest in a void, 23 runs (109 atoms): 33 to 115 s each on one H100.", "searches for saddles and their ends with a learned potential, and not DFT, 12 runs (109 atoms): 27 to 114 s each on one shared H100.", "searches for lower electronic states, and single points in r²SCAN, PBEsol and RPBE, in our DFT code, 11 runs (108 to 109 atoms): 24 to 75 s each on one H100.", "a search for paths on the learned potential PET-MAD-S 1.6, 5 runs (109 atoms): 2,156 to 3,217 s each on 4 vCPUs (AMD EPYC).", "r²SCAN relaxation of an element's crystal in our DFT code (4 atoms): 23 s on 8 vCPUs (AMD EPYC).", "PBEsol relaxation of an element's crystal in our DFT code (4 atoms): 18 s on 8 vCPUs (AMD EPYC).", "RPBE relaxation of an element's crystal in our DFT code (4 atoms): 18 s on 8 vCPUs (AMD EPYC).", "searches for lower electronic states, and single points in r²SCAN, PBEsol and RPBE, in our DFT code, 2 runs (108 atoms): 21 to 27 s each on one H200."]}